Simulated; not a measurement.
{"formula": "CaAlAsO", "space_group": "P6_3mc", "property": "band gap", "method": {"name": "HSE06, without phonons or spin–orbit coupling, but for the values that name the coupling", "program": "dft", "known_error": "In our tests on 150 semiconductors to which it gave 1 to 4 eV, HSE06 missed the measured gap by 0.3 eV on average, and was up to about 1 eV too narrow in ionic ones."}, "notes": ["In our tests on 16 gaps under 4 eV, HSE06 with the coupling was 0.2 eV narrower than measured on average, and it can be 1 eV narrower in an ionic crystal."], "structure": {"cell": {"a": 3.898, "c": 11.277}, "sites": [["Ca", "2b", "1/3", "2/3", 0], ["Al", "2a", 0, 0, 0.2195], ["As", "2b", "1/3", "2/3", 0.3025], ["O", "2a", 0, 0, 0.0642]], "relaxed_in": "r²SCAN", "starting_structure": "a calculated one from the Alexandria database"}, "values": {"band_gap_eV": 2.86, "gap_type": "indirect", "valence_top_at": "Γ", "conduction_bottom_at": "M", "least_direct_gap_eV": 3.27, "least_direct_gap_at": "Γ", "band_gap_with_spin_orbit_eV": 2.76}, "ground_state": {"method": "r²SCAN", "program": "dft", "energy_above_hull_meV_per_atom": 44, "band_gap_eV": 2.54, "magnetic_order": "none"}, "notes_on_the_results": {"notes": ["The gap with spin–orbit coupling is HSE06's, less the 0.10 eV that the coupling takes from the gap in r²SCAN on this structure."]}, "run_times": {"this_property": ["HSE06 single point (8 atoms, 72 k-points): 16 s on 16 vCPUs (AMD EPYC).", "r²SCAN+SOC single point with band energies (8 atoms, 72 k-points, with a search for the band edges over many further k-points): 15 s on 16 vCPUs (AMD EPYC).", "Together these used 8.3 vCPU-minutes.", "Of these, the runs added for a study of the band edges with spin–orbit coupling (methods run: r²SCAN+SOC) used 4.0 vCPU-minutes.", "A calculation may also rest on runs that weren't added for it."]}}